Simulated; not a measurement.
{"formula": "Ba2ZnF6", "space_group": "I4/mmm", "property": "phonon spectrum", "method": {"name": "harmonic phonons by finite displacements in r²SCAN", "program": "Our DFT code for the forces and phonopy 4.13 for the interpolation, with our own scripts for the force constants and sums", "known_error": "In our tests of r²SCAN, 11 of 136 crystals with a measured structure had an imaginary mode, and in 7 crystals whose lowest mode was at 20i to 73i cm⁻¹, VASP's lay within 9 cm⁻¹ of it."}, "notes": ["The force constants are from frozen waves at 10 distinct wavevectors, on a superlattice that is at least 11 Å across.", "The LO–TO splitting is from Born charges and ε∞ found by perturbation theory in our DFT code with r²SCAN.", "The optical frequencies at Γ are without the shift of the longitudinal modes.", "The zone's boundary is listed only where a wave doubles the cell.", "The dispersion's lines are in the reciprocal axes of the conventional cell, and run from Γ up to the wave that doubles the primitive cell. At ζ = 0 the longitudinal modes have their shift for that direction.", "A negative frequency is an imaginary one.", "Wavevectors q are in the reciprocal axes of the conventional cell.", "The remaining notes are on the crystal's structure and ground state.", "The gap of a halide in r²SCAN is typically 25 to 35% too narrow, by our tests."], "caution": "Some of these results are doubtful; see the notes after them.", "structure": {"cell": {"a": 4.122, "c": 15.965}, "sites": [["Ba", "4e", 0, 0, 0.3496], ["Zn", "2a", 0, 0, 0], ["F", "4c", 0, 0.5, 0], ["F", "4d", 0, 0.5, 0.25], ["F", "4e", 0, 0, 0.1212]], "relaxed_in": "r²SCAN", "starting_structure": "a calculated one from the Materials Project"}, "values": {"has_imaginary_modes": true, "most_imaginary_frequency_cm-1": -81, "most_imaginary_at": "q = (1/2, 1/2, 1/2)", "highest_frequency_cm-1": 502, "optical_frequencies_at_gamma_cm-1": [69, 69, 78, 78, 78, 133, 133, 141, 146, 161, 161, 168, 168, 222, 222, 223, 235, 286, 286, 325, 396, 396, 422, 475], "highest_longitudinal_frequency_at_gamma_cm-1": 502, "frequencies_at_zone_boundary_cm-1": {"q = (1/2, 1/2, 0)": [-81, -46, 23, 80, 80, 81, 89, 125, 131, 156, 156, 171, 201, 201, 220, 222, 231, 235, 240, 252, 254, 291, 300, 317, 351, 463, 502], "q = (1/2, 0, 1/2)": [-18, 61, 62, 66, 81, 93, 98, 126, 138, 138, 143, 166, 167, 168, 209, 212, 238, 246, 256, 256, 257, 307, 326, 335, 393, 465, 471], "q = (0, 0, 1)": [40, 40, 57, 57, 71, 78, 78, 83, 128, 128, 139, 159, 159, 160, 173, 173, 222, 222, 235, 267, 286, 286, 379, 396, 396, 422, 502]}, "dispersion_cm-1": {"(ζ, 0, 0)": {"ζ = 0": [0, 0, 0, 69, 78, 78, 78, 86, 133, 136, 141, 146, 161, 161, 168, 211, 222, 223, 235, 286, 286, 315, 325, 396, 422, 436, 474], "ζ = 1/2": [-20, 61, 62, 70, 76, 93, 98, 132, 132, 138, 144, 166, 167, 168, 207, 215, 235, 247, 256, 257, 257, 311, 319, 338, 393, 465, 471], "ζ = 1": [40, 40, 57, 57, 71, 78, 78, 83, 128, 128, 139, 159, 159, 160, 173, 173, 222, 222, 235, 267, 286, 286, 379, 396, 396, 422, 502]}, "(ζ, ζ, 0)": {"ζ = 0": [0, 0, 0, 69, 78, 78, 78, 86, 133, 136, 141, 146, 161, 161, 168, 211, 222, 223, 235, 286, 286, 315, 325, 396, 422, 436, 474], "ζ = 1/4": [43, 58, 63, 68, 76, 80, 96, 107, 121, 124, 153, 155, 176, 193, 209, 218, 220, 233, 244, 251, 270, 301, 326, 355, 369, 465, 486], "ζ = 1/2": [-81, -46, 23, 80, 80, 81, 89, 125, 131, 156, 156, 171, 201, 201, 220, 222, 231, 235, 240, 252, 254, 291, 300, 317, 351, 463, 502]}, "(0, 0, ζ)": {"ζ = 0": [0, 0, 0, 69, 69, 78, 78, 128, 133, 133, 141, 146, 161, 161, 168, 168, 222, 222, 235, 267, 286, 286, 379, 396, 396, 422, 502], "ζ = 1/2": [25, 25, 39, 65, 65, 78, 78, 109, 131, 131, 140, 155, 159, 159, 171, 171, 222, 222, 235, 267, 286, 286, 379, 396, 396, 422, 502], "ζ = 1": [40, 40, 57, 57, 71, 78, 78, 83, 128, 128, 139, 159, 159, 160, 173, 173, 222, 222, 235, 267, 286, 286, 379, 396, 396, 422, 502]}}, "density_of_states": {"bin_width_cm-1": 40, "percent_of_modes": [2, 15, 10, 13, 10, 16, 9, 5, 6, 4, 0, 5, 2], "percent_imaginary": 2.1}, "mean_frequency_cm-1": null, "zero_point_energy_meV_per_atom": null, "vibrational_entropy_J_per_K_mol_atoms": null, "isochoric_heat_capacity_J_per_K_mol_atoms": null}, "ground_state": {"method": "r²SCAN", "program": "our DFT code", "energy_above_hull_meV_per_atom": 4, "magnetic_order": "none"}, "notes_on_the_results": {"notes": ["There are imaginary modes at 4 of the 10 wavevectors that were calculated. The lowest calculated mode is 81i cm⁻¹ at q = (1/2, 1/2, 1/2). It has 100% of its kinetic energy on F, and moves the atoms mostly perpendicular to c. F moves furthest. So the crystal would distort at 0 K, unless zero-point motion prevents it. Heat can make such a structure stable, which harmonic phonons can't show.", "The sums over the modes don't count as values, since they need every mode to be real. With every imaginary mode, which is 2.1% of all, taken as a real one of the same size, the sums over the zone give a mean frequency of 202 cm⁻¹, a zero-point energy of 37.5 meV per atom, and at 298 K an entropy of 32.3 and a heat capacity of 22.6 J/(K·mol of atoms)."]}, "run_times": {"this_property": ["Our DFT code, r²SCAN single point, 11 runs (9 atoms, 128 k-points): 8 to 20 s each on 4 vCPUs (AMD EPYC), summing to 3.0 min.", "Our DFT code, r²SCAN single point, 48 runs: from 8 s (18 atoms, 64 k-points) to 25 s (36 atoms, 32 k-points) on 16 vCPUs (AMD EPYC), summing to 13 min.", "Our DFT code, r²SCAN DFPT permittivity and Born charges with their ground state (9 atoms, 64 k-points, further k-points of its own for the field's response): 17 s on 4 vCPUs (AMD EPYC).", "phonopy, phonon spectrum and thermal properties from given force constants (9 atoms): 3 s on 4 vCPUs (AMD EPYC).", "phonopy, phonon density of states from given force constants (9 atoms): 2 s on 4 vCPUs (AMD EPYC).", "phonopy, phonon dispersion from given force constants (9 atoms): 2 s on 4 vCPUs (AMD EPYC).", "Together these used 3.6 vCPU-hours."]}}